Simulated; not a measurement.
{"formula": "Mn5Ge", "space_group": "Cmmm", "property": "surface energy and work function", "of": {"face": "(0 0 1)", "terminations": ["3 Mn, with Mn2Ge at 1.94 Å beneath it as cut", "Mn2Ge, with 3 Mn at 1.94 Å beneath it as cut"]}, "method": {"name": "r²SCAN on a slab", "program": "dft", "known_error": "In our r²SCAN tests on four faces of Fe and Ni, work functions were 0.25 to 1.0 eV too low, and Fe's mean surface energy matched measurement; other magnets' are untested."}, "notes": ["The slab was started in the crystal's magnetic order, and no other was tried at the face.", "The surface stress is rough: in our test on one face of a metal, it went from 0.8 to 1.9 N/m with the mesh and the thickness.", "The moments are sizes, for each element's outermost atoms, however deep those lie. Each is within a sphere whose radius is about 0.4 of its atom's shortest bond, so a change in that bond at the face changes the value by that alone.", "The cut breaks 37.2 Mn–Mn (2.65 to 2.75 Å) and 18.6 Mn–Ge (2.60 to 2.75 Å) bonds per nm², for the two new faces together.", "The slab's two sides differ, so its energy and stress are their means, and any pair of numbers is in the order of the terminations.", "The slab is bare and stoichiometric. A learned potential (PET-OMat) chose its cut and starting positions, from which r²SCAN relaxed it, with its middle held. A reconstruction may have been missed, and no other thickness was tried.", "The remaining notes are on the crystal's structure and ground state.", "r²SCAN can give a metal moments that are too large, or that the real one lacks, and can choose the wrong order.", "r²SCAN's large moments on Mn made several metals' volumes over 5% too large in our tests."], "caution": "The crystal's structure or ground state is in some doubt; see the notes after the results.", "structure": {"cell": {"a": 3.9, "b": 11.036, "c": 3.883}, "sites": [["Mn", "2a", 0, 0, 0], ["Mn", "4i", 0, 0.3343, 0], ["Mn", "4j", 0, 0.1675, 0.5], ["Ge", "2c", 0.5, 0, 0.5]], "relaxed_in": "r²SCAN", "starting_structure": "a calculated one from the Alexandria database", "slab": {"atoms": 18, "thickness_A": 11.6, "surface_cell": {"a": 3.9, "b": 5.85, "gamma": 70.5}}}, "values": {"mean_surface_energy_J_per_m2": 1.46, "work_function_eV": [4.45, 4.15], "mean_tensile_surface_stress_averaged_over_directions_N_per_m": 0.8, "outer_atoms_move_out_from_slab_middle_A": [{"Mn": 0.05}, {"Mn": 0.14, "Ge": -0.01}], "moment_within_spheres_of_topmost_atoms_μB": [{"Mn": 3.98}, {"Mn": 4.0}], "their_moment_within_spheres_in_the_crystal_μB": [{"Mn": {"least": 3.28, "greatest": 3.72}}, {"Mn": {"least": 3.29, "greatest": 3.72}}]}, "ground_state": {"method": "r²SCAN", "program": "dft", "energy_above_hull_meV_per_atom": 23, "magnetic_order": "ferrimagnetic", "kind_of_order_is_decided_in_this_method": false}, "notes_on_the_results": {"notes": ["The remaining notes are on the crystal's structure and ground state.", "The magnetic order is undecided, since the runs disagree on how the lowest states rank.", "In its magnetic order, a distortion shifts atoms by up to 0.08 Å, which is averaged out in the structure that is given."]}, "run_times": {"this_property": ["The learned potential PET-OMat, first guess at the structure, which DFT may not use (6 atoms): 9 s on 4 vCPUs (Intel Xeon).", "The learned potential PET-OMat, screening and relaxations of candidate slabs, 3 runs (at most 96 atoms): from 32 s (1 face) to 4.1 min (13 faces) on 16 vCPUs, summing to 5.4 min.", "r²SCAN relaxation in a fixed cell (12 atoms, 100 k-points, spin-polarised, cell with vacuum, 5 steps): 41 s on 16 vCPUs (AMD EPYC).", "r²SCAN single point, 2 runs (spin-polarised): 2.0 min (12 atoms, 196 k-points, cell with vacuum) and 2.3 min (6 atoms, 2,352 k-points) on 4 vCPUs (Intel Xeon 6975P-C).", "r²SCAN single point, 5 runs (spin-polarised): from 43 s (6 atoms, 3,332 k-points) to 63 s (18 atoms, 140 k-points, cell with vacuum) on 16 vCPUs (AMD EPYC), summing to 4.6 min.", "r²SCAN relaxation in a fixed cell, 3 runs (18 atoms, spin-polarised, cell with vacuum): from 56 s (70 k-points, 6 steps) to 91 s (70 k-points, 7 steps) on 16 vCPUs (AMD EPYC), summing to 3.6 min.", "Together these used 4.1 vCPU-hours.", "These runs were for 4 cuts of its faces together."]}}